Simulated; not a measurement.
{"material": "amorphous Hf₆₆Si₂₁Al₁₃ oxide", "family": "amorphous high-κ oxides", "design": {"base": "Hf", "second": "Si", "second_percent": 21, "third": "Al", "third_percent": 13, "fourth": null, "fourth_percent": 0, "nitrogen": 0}, "nominal_atomic_percent": {"Al": 4.43, "Hf": 22.49, "O": 65.93, "Si": 7.16}, "method": "One cell of this glass, which learned potentials quenched from the melt and DFT then relaxed. One cell's values scatter about the glass's. Springs kept the hot anions from pairing. So fast a quench leaves more disorder than a real glass has, and the composition may really crystallise or unmix. VASP then calculated the cells in r²SCAN+rVV10 at one k-point, without spin. A cell counts as relaxed if no force is over 0.15 eV/Å. A learned potential proposes how the ions follow a strain or a field, and directions in which it slides are pinned. That can leave one cell's modulus a fifth too high. The moduli are Voigt's averages, an upper bound. Neighbours are counted within 1.32 times the cation's usual distance to its three nearest anions, and their means are over the cations. The mean bond length averages each kind of bond's median. The formation energy is from the elements' crystals and molecules, whose runs had their own cutoff and k-meshes, with no correction. The electrons' responses are plain r²SCAN's. The spectrum is of independent electrons on a finer mesh, with the empty bands raised by HSE06's shift. Tauc's line is fitted where α is 30,000 to 200,000 per cm, and no gap is given where it ends well below the cells' lowest transitions. The index is at 633 nm, from ε∞ in a finite field, with that spectrum's dispersion.", "check_against_measurements": {"summary": "Against measurements on dense films and bulk glasses of oxides and oxynitrides, this method's mean error, and its root-mean-square error in a change, were: density 1% low and 5% (45 cases); Young's modulus 18% low and 21% (29 cases); index 1% high and 3% (34 cases); dielectric constant κ 3% low and 37% (76 cases); Tauc gap 13% low and 23% (31 cases, and 1 with no value). Over amorphous materials of all sorts, they were 1% high and 2% for 50 bond lengths, and 1% high and 13% for 53 coordination numbers. No formation energy or thermal conductivity was compared.", "properties": {"density": {"bar": "met", "least_change_taken_as_resolved": "12%"}, "Young's modulus": {"bar": "missed, with an error in a change of 21% (23% among films), against a bar of 11% and 64% for predicting no change", "least_change_taken_as_resolved": "26%"}, "refractive index": {"bar": "missed, with an error in a change of 4.1% among films, against a bar of 3.5% and 19% for predicting no change", "least_change_taken_as_resolved": "7%"}, "dielectric constant κ": {"bar": "missed, with an error in a change of 37% (45% among films), against a bar of 15% and 90% for predicting no change", "least_change_taken_as_resolved": "57%"}, "Tauc gap": {"bar": "missed, with an error in a change of 23%, against a bar of 9% and 39% for predicting no change", "least_change_taken_as_resolved": "26%"}, "mean bond length": {"bar": "missed, with an error in a change of 2.7% among films, against a bar of 2% and 22% for predicting no change", "least_change_taken_as_resolved": "4%"}, "mean coordination number": {"bar": "missed, with an error in a change of 13% (15% among films), against a bar of 10% and 69% for predicting no change", "least_change_taken_as_resolved": "17%"}}}, "atoms_in_the_cell": {"Al": 4, "Hf": 22, "O": 64, "Si": 7}, "density_g_per_cm3": 7.038, "youngs_modulus_gpa": 115.179, "mean_coordination": 5.485, "mean_bond_length_angstrom": 2.004, "formation_energy_ev_per_atom": -3.489, "bulk_modulus_gpa": 101.303, "shear_modulus_gpa": 43.945, "failures": [], "structure_from_the_learned_potential": {"cubic_cell_side_angstrom": 10.757, "positions_angstrom": {"Al": [[7.648, 6.164, 1.523], [4.071, 6.584, 5.696], [10.149, 8.724, 7.527], [7.841, 2.906, 6.756]], "Hf": [[0.829, 10.267, 9.567], [4.411, 9.684, 10.666], [4.685, 2.874, 0.066], [1.497, 1.611, 3.779], [9.619, 3.46, 1.463], [1.917, 7.394, 8.5], [4.561, 9.938, 3.514], [7.802, 4.345, 9.594], [7.463, 8.639, 2.585], [2.972, 5.861, 0.262], [7.216, 8.102, 5.871], [0.483, 1.836, 6.897], [10.716, 6.325, 2.879], [4.743, 2.456, 3.569], [2.29, 9.426, 5.895], [8.529, 0.845, 8.751], [10.136, 0.417, 1.558], [5.469, 0.538, 6.356], [7.015, 0.769, 0.829], [1.934, 8.624, 1.944], [7.315, 8.196, 9.446], [5.321, 5.382, 8.096]], "O": [[10.707, 2.503, 4.923], [6.759, 6.292, 9.033], [2.852, 0.096, 10.038], [10.155, 10.614, 7.812], [4.158, 9.907, 5.502], [10.701, 0.06, 3.571], [3.827, 9.119, 1.742], [6.544, 6.51, 2.851], [3.329, 1.018, 3.056], [4.495, 6.266, 1.403], [3.892, 4.918, 6.336], [1.869, 9.375, 7.889], [7.093, 1.41, 7.28], [6.027, 9.993, 1.781], [5.417, 8.645, 9.406], [1.494, 1.279, 8.527], [8.618, 9.203, 4.285], [5.722, 0.799, 4.254], [0.438, 2.189, 2.071], [6.133, 8.715, 4.127], [7.042, 4.166, 7.646], [2.723, 3.237, 4.306], [1.612, 0.661, 5.619], [8.564, 1.82, 1.766], [6.528, 9.697, 6.696], [3.998, 0.455, 7.694], [5.088, 4.393, 3.314], [0.143, 8.377, 3.107], [0.095, 9.108, 5.709], [8.84, 6.876, 5.559], [5.715, 4.252, 9.902], [0.052, 8.458, 9.236], [7.881, 4.556, 0.95], [9.945, 3.705, 10.148], [10.601, 5.28, 1.086], [0.894, 9.981, 0.91], [4.107, 6.744, 3.991], [9.155, 5.973, 9.61], [4.557, 2.501, 5.782], [9.948, 4.635, 6.119], [0.162, 6.985, 7.25], [2.482, 9.244, 3.814], [10.064, 0.718, 10.286], [1.745, 6.655, 1.847], [8.91, 6.995, 2.433], [5.231, 0.794, 10.511], [8.42, 8.378, 7.692], [3.634, 6.081, 9.014], [7.592, 10.26, 9.895], [1.957, 3.184, 6.805], [3.18, 3.953, 0.729], [5.682, 6.791, 6.496], [0.583, 6.23, 4.741], [1.163, 5.757, 9.677], [7.661, 2.249, 9.983], [5.723, 2.21, 1.766], [9.754, 4.391, 3.35], [2.623, 8.11, 10.401], [8.538, 10.056, 1.639], [2.844, 7.503, 6.549], [3.685, 2.615, 9.126], [9.405, 2.441, 7.559], [7.335, 7.667, 0.635], [8.114, 3.121, 5.06]], "Si": [[10.476, 5.283, 10.197], [5.006, 5.95, 2.911], [10.23, 9.373, 4.232], [3.234, 3.481, 5.885], [9.591, 3.692, 4.828], [3.116, 1.176, 8.793], [10.265, 6.234, 5.957]]}}, "structure_relaxed_by_dft": {"cubic_cell_side_angstrom": 10.743, "positions_angstrom": {"Al": [[7.638, 6.155, 1.531], [4.07, 6.589, 5.691], [10.155, 8.719, 7.518], [7.809, 2.899, 6.741]], "Hf": [[0.824, 10.261, 9.57], [4.392, 9.646, 10.651], [4.694, 2.858, 0.052], [1.497, 1.592, 3.772], [9.61, 3.454, 1.449], [1.932, 7.385, 8.487], [4.558, 9.922, 3.501], [7.784, 4.35, 9.571], [7.458, 8.626, 2.577], [2.977, 5.839, 0.264], [7.217, 8.094, 5.857], [0.462, 1.834, 6.891], [10.711, 6.306, 2.871], [4.742, 2.45, 3.569], [2.304, 9.437, 5.901], [8.506, 0.844, 8.733], [10.12, 0.422, 1.558], [5.459, 0.527, 6.344], [7.006, 0.759, 0.829], [1.926, 8.612, 1.952], [7.32, 8.179, 9.43], [5.31, 5.374, 8.076]], "O": [[10.691, 2.49, 4.912], [6.759, 6.282, 9.009], [2.847, 0.097, 10.021], [10.136, 10.618, 7.788], [4.177, 9.87, 5.49], [10.688, 0.051, 3.57], [3.818, 9.093, 1.75], [6.545, 6.503, 2.865], [3.338, 1.018, 3.044], [4.504, 6.256, 1.399], [3.886, 4.92, 6.322], [1.834, 9.365, 7.884], [7.066, 1.407, 7.272], [6.011, 9.973, 1.78], [5.42, 8.628, 9.388], [1.48, 1.284, 8.517], [8.611, 9.182, 4.282], [5.725, 0.799, 4.259], [0.433, 2.184, 2.072], [6.133, 8.708, 4.122], [7.002, 4.148, 7.629], [2.712, 3.223, 4.305], [1.618, 0.67, 5.622], [8.547, 1.823, 1.754], [6.529, 9.675, 6.713], [3.959, 0.434, 7.66], [5.071, 4.397, 3.335], [0.147, 8.351, 3.107], [0.103, 9.092, 5.713], [8.85, 6.87, 5.551], [5.703, 4.26, 9.886], [0.038, 8.459, 9.242], [7.866, 4.556, 0.937], [9.934, 3.704, 10.123], [10.577, 5.282, 1.076], [0.899, 9.98, 0.919], [4.098, 6.765, 3.985], [9.145, 5.982, 9.583], [4.543, 2.494, 5.788], [9.944, 4.621, 6.108], [0.18, 6.973, 7.25], [2.459, 9.271, 3.816], [10.036, 0.726, 10.275], [1.756, 6.636, 1.836], [8.909, 6.984, 2.428], [5.214, 0.78, 10.493], [8.426, 8.365, 7.676], [3.629, 6.083, 9.009], [7.58, 10.245, 9.886], [1.942, 3.187, 6.805], [3.185, 3.932, 0.733], [5.678, 6.791, 6.487], [0.607, 6.208, 4.735], [1.171, 5.76, 9.671], [7.634, 2.246, 9.972], [5.711, 2.202, 1.763], [9.742, 4.383, 3.336], [2.631, 8.122, 10.392], [8.523, 10.05, 1.638], [2.849, 7.507, 6.552], [3.692, 2.61, 9.095], [9.367, 2.451, 7.555], [7.327, 7.652, 0.633], [8.091, 3.118, 5.046]], "Si": [[10.463, 5.287, 10.174], [5.003, 5.951, 2.918], [10.224, 9.35, 4.233], [3.219, 3.48, 5.883], [9.575, 3.682, 4.815], [3.101, 1.174, 8.771], [10.273, 6.222, 5.952]]}}, "run_times": ["melt and quench on the learned potential PET-MAD-S 1.6 (with VASP's single points, to correct its pressure), 6 runs (97 to 102 atoms): 5,017 to 14,080 s each on 4 vCPUs (AMD EPYC).", "r²SCAN+rVV10 relaxation in VASP, 6 runs (97 to 102 atoms): 255 to 573 s each on 16 vCPUs (AMD EPYC, Intel Xeon).", "r²SCAN response to a field in VASP, 4 runs (97 to 102 atoms): 669 to 1,142 s each on 16 vCPUs (AMD EPYC, Intel Xeon).", "r²SCAN+rVV10 force constants in VASP, 4 runs (97 to 102 atoms): 450 to 733 s each on 16 vCPUs (AMD EPYC).", "r²SCAN+rVV10 elastic constants in VASP, 6 runs (97 to 102 atoms): 831 to 1,490 s each on 16 vCPUs (AMD EPYC, Intel Xeon).", "HSE06 levels in VASP, 4 runs (97 to 102 atoms): 144 to 270 s each on 16 vCPUs (AMD EPYC, Intel Xeon).", "r²SCAN optical spectrum in VASP, 4 runs (97 to 102 atoms): 358 to 741 s each on 16 vCPUs (AMD EPYC, Intel Xeon)."]}